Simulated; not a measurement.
{"formula": "ScRu2Al", "space_group": "Imm2", "property": "orbital make-up of the electronic states", "method": {"name": "r²SCAN, with Löwdin's projections of the states", "program": "our DFT code", "known_error": "In our tests on 61 crystals, our DFT code and VASP agreed within 0.05 eV on a centre and 1 point on a share nine times in ten, but another choice of orbitals often changes a share by 10 to 60% of itself, and typically moves a centre by 0.1 eV, or by 0.3 for an early metal's d and 0.7 for a metal's p."}, "notes": ["Our DFT code projects the states on free atoms' orbitals, made orthogonal by Löwdin's method, and our own script averages over energy, so counts and shares are approximate.", "A shell's centre is the mean energy of the middle 80% of its filled states, over all its element's atoms, and its marks are the means around their 10% and 90% points. Its count includes its share of the bonds, so a formally empty shell has one too.", "Energies are from the Fermi level, and states are counted down to −12 eV, or −17 for Sc 3d and Al 3p. A shell may have gaps between its marks, so its centre is a mean and needn't be a level. Weight in a distant band can pull a mark far out, and the centre too.", "Densities of states are of both spins, and are converged to about 5%, except beside narrow peaks and in dips. Those at the Fermi level are averaged over about 0.1 eV, so beside a steep edge they take in its tail.", "The rest of the states lies in shells that aren't named, such as most elements' outer s, or in no orbital, as between the atoms. Most metals' empty p shells aren't projected on, so their neighbours' counts and shares take in part of that weight.", "The d shell of Sc is wide enough to take in part of the neighbours' states, so its weight in the filled states and at the Fermi level can be too high."], "caution": "The crystal's structure or ground state is in some doubt; see the notes after the results.", "structure": {"cell": {"a": 3.078, "b": 4.232, "c": 9.213}, "sites": [["Sc", "2a", 0, 0, 0], ["Ru", "2a", 0, 0, 0.4901], ["Ru", "2b", 0, 0.5, 0.7544], ["Al", "2b", 0, 0.5, 0.2263]], "relaxed_in": "r²SCAN", "starting_structure": "a calculated one from the Alexandria database"}, "values": {"filled_shells": {"Sc 3d": {"electrons_per_atom": 1.9, "centre_eV": -2.64, "lower_mark_eV": -4.9, "upper_mark_eV": -0.9}, "Ru 4d": {"electrons_per_atom": 7.4, "centre_eV": -2.68, "lower_mark_eV": -4.5, "upper_mark_eV": -1.0}, "Al 3p": {"electrons_per_atom": 2.2, "centre_eV": -3.41, "lower_mark_eV": -5.8, "upper_mark_eV": -1.1}}, "states_at_the_fermi_level_per_eV_per_atom": 0.52, "mean_states_per_eV_per_atom_in_ranges_from_the_fermi_level": {"−1.5 to 0 eV": 0.68, "−0.3 to 0 eV": 0.33, "0 to 0.3 eV": 0.67, "0 to 1.5 eV": 0.6}, "shares_at_the_fermi_level_percent": {"Ru 4d": 72, "Sc 3d": 16, "Al 3p": 6, "the rest": 7}, "states_at_the_fermi_level_per_eV_per_atom_of_its_element": {"Sc 3d": 0.33, "Ru 4d": 0.75, "Al 3p": 0.12}}, "ground_state": {"method": "r²SCAN", "program": "our DFT code", "energy_above_hull_meV_per_atom": 72, "magnetic_order": "none"}, "notes_on_the_results": {"notes": ["Within 1.5 eV of the Fermi level the density of states, per eV and atom and averaged over about 0.1 eV, is highest (1.37) at the lower end of that range. Within 1.5 eV of the Fermi level it is lowest (0.28) at −0.25 eV.", "The remaining notes are on the crystal's structure and ground state.", "Another structure of this formula, one from Alexandria in space group P4/mmm, lies 64 meV per atom below the crystal."]}, "run_times": {"this_property": ["Our DFT code, r²SCAN single point with density of states (4 atoms, 12×12×12 k-mesh, 22×22×22 k-mesh for the density of states): 12 s on 16 vCPUs (AMD EPYC)."]}}